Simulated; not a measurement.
{"formula": "Ag3Al4", "space_group": "Imm2", "property": "electric field gradients and quadrupole couplings", "method": {"name": "r²SCAN", "program": "dft", "known_error": "In our tests on 74 crystals, 83 quadrupole couplings of various elements lay typically 10% from the measured ones, and within 25% four times in five, though small ones can be far off."}, "notes": ["The gradients are for atoms at rest. Vzz is the tensor's principal value of largest size. A coupling is the size of eQVzz/h, for the isotope's tabulated quadrupole moment Q (Stone, IAEA, INDC(NDS)-0833, 2021). A site's number counts its element's sites in the structure's order."], "caution": "Some of these results are doubtful; see the notes after them.", "values": {"sites": {"Ag1": {"Vzz_1e21_V_per_m2": -1.19, "asymmetry": 0.83}, "Ag2": {"Vzz_1e21_V_per_m2": -1.92, "asymmetry": 0.08}, "Ag3": {"Vzz_1e21_V_per_m2": 2.03, "asymmetry": 0.14}, "Al1": {"Vzz_1e21_V_per_m2": 0.44, "asymmetry": 0.24, "Vzz_axis": "along a (towards a neighbouring Al)", "isotope": "27Al", "quadrupole_coupling_size_MHz": 1.58, "highest_NQR_line_MHz": 0.467}, "Al2": {"Vzz_1e21_V_per_m2": -0.24, "asymmetry": 0.38, "Vzz_axis": "along c (along its bonds to Ag and Al)", "isotope": "27Al", "quadrupole_coupling_size_MHz": 0.836, "highest_NQR_line_MHz": 0.244}, "Al3": {"Vzz_1e21_V_per_m2": -0.55, "asymmetry": 0.79, "Vzz_axis": "along c (towards a neighbouring Al)", "isotope": "27Al", "quadrupole_coupling_size_MHz": 1.95, "highest_NQR_line_MHz": 0.534}, "Al4": {"Vzz_1e21_V_per_m2": 0.35, "asymmetry": 0.42, "Vzz_axis": "along a (towards a neighbouring Al)", "isotope": "27Al", "quadrupole_coupling_size_MHz": 1.23, "highest_NQR_line_MHz": 0.357}}}, "structure": {"cell": {"a": 2.948, "b": 3.931, "c": 19.802}, "sites": [["Ag", "2a", 0, 0, 0], ["Ag", "2a", 0, 0, 0.1442], ["Ag", "2a", 0, 0, 0.4216], ["Al", "2a", 0, 0, 0.2838], ["Al", "2a", 0, 0, 0.5671], ["Al", "2a", 0, 0, 0.7141], ["Al", "2a", 0, 0, 0.8551]], "relaxed_in": "r²SCAN", "starting_structure": "a calculated one from the Alexandria database"}, "ground_state": {"method": "r²SCAN", "program": "dft", "energy_above_hull_meV_per_atom": 46, "magnetic_order": "none"}, "notes_on_the_results": {"notes": ["At Al1, a coarser mesh of k-points changes the gradient by 23%.", "At Al2, a coarser mesh of k-points changes the gradient by 6%.", "At Al4, a coarser mesh of k-points changes the gradient by 8%.", "By Löwdin's projections, Al1's p orbital along the axis of Vzz holds 0.68 electrons, and the two across it 0.75 each on average; Al3's p orbital along the axis of Vzz holds 0.77 electrons, and the two across it 0.75 each on average; Al4's p orbital along the axis of Vzz holds 0.74 electrons, and the two across it 0.81 each on average. These counts move charge from anions to cations, so they compare only between sites with like neighbours, and to about 0.03 electron. In our tests an imbalance of under 0.2 electron followed the gradient poorly.", "At Ag1, Ag2 and Ag3, a coarser mesh of k-points may change the gradient by up to a quarter, or by 0.04 × 10²¹ V/m² where it is small.", "Where the asymmetry is near 1, Vzz's sign and axis say little.", "The remaining notes are on the crystal's structure and ground state.", "Another structure of this formula, one from Alexandria in space group R-3m, lies 31 meV per atom below the crystal."]}, "run_times": {"this_property": ["r²SCAN single point with electric field gradients, 2 runs (7 atoms): 23 s (2,160 k-points) and 38 s (4,480 k-points) on 16 vCPUs (Intel Xeon).", "r²SCAN single point (7 atoms, 784 k-points): 50 s on 4 vCPUs (Intel Xeon).", "Together these used 20 vCPU-minutes."]}}